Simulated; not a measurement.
{"formula": "Mg2FeTaO6", "space_group": "P2_1/m", "property": "altermagnetism and spin splitting", "method": {"name": "r²SCAN+U (U = 2.5 eV on Fe)", "program": "dft", "known_error": "Its classing of a given order agreed with a second analysis for all 137 antiferromagnets in our tests, so it is as sure as the calculated order and structure."}, "notes": ["In the calculated order, spins are opposed in all of the Fe–Fe pairs at 3.76 Å and in none at 5.14 Å. The real crystal's pattern can be another.", "The values leave out spin–orbit coupling.", "The remaining notes are on the crystal's structure and ground state.", "In our tests on oxides, the gap in r²SCAN with a U missed measured ones by 0.5 eV on average, and was about as often too wide as too narrow.", "r²SCAN+U can choose the wrong magnetic order, or give one to a crystal that really has none."], "values": {"is_altermagnet": false, "largest_spin_moment_within_a_sphere_μB": 4.01, "best_other_order_less_best_altermagnet_meV_per_magnetic_atom": -9.4}, "structure": {"cell": {"a": 5.144, "b": 7.525, "c": 5.356, "beta": 90.27}, "sites": [["Mg", "2e", 0.0113, 0.25, 0.4338], ["Mg", "2e", 0.5022, 0.25, 0.9603], ["Fe", "2a", 0, 0, 0], ["Ta", "2d", 0.5, 0, 0.5], ["O", "2e", 0.6319, 0.25, 0.5634], ["O", "2e", 0.8759, 0.25, 0.0689], ["O", "4f", 0.1824, 0.0676, 0.6764], ["O", "4f", 0.3294, 0.0675, 0.1865]], "relaxed_in": "r²SCAN+U (U = 2.5 eV on Fe)", "starting_structure": "a calculated one from the Alexandria database"}, "ground_state": {"method": "r²SCAN+U", "program": "dft", "energy_above_hull_meV_per_atom": 101, "magnetic_order": "antiferromagnetic"}, "notes_on_the_results": {"notes": ["It isn't an altermagnet, since a translation takes one spin's atoms to the other's, which makes the two spins' bands the same at every k-point. Of the orders that were searched, the best altermagnet lies 9.4 meV per Fe higher. That compares the best order of each sort on the structure and k-points of the search's rougher runs, and so leaves out what each gains by relaxing."]}}